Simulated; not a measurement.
{"formula": "Mg2AuInSe4", "space_group": "I-42m", "property": "refractive index and optical absorption", "method": {"name": "r²SCAN+rVV10 by independent particles, moved to HSE06's gap, without excitons, local fields, phonons or spin–orbit coupling", "program": "dft", "known_error": "In our tests on 54 crystals with direct gaps over 1.2 eV, it missed the refractive index measured below the gap by 3% on average, while Abbe numbers were about a quarter too high, and absorption near the edge was often only half the measured."}, "notes": ["If p, d or f levels of Au form a band edge, spin–orbit coupling mixes them, which can shrink the spread between polarisations.", "The onsets share the error of HSE06's gap. In our tests on 150 semiconductors to which it gave 1 to 4 eV, HSE06 missed the measured gap by 0.3 eV on average, and was up to about 1 eV too narrow in ionic ones."], "caution": "Some of these results are doubtful; see the notes after them.", "values": {"refractive_index_at_long_wavelengths": 2.52, "electronic_permittivity": 6.34, "refractive_index_at_589_nm": 2.78, "refractive_index_at_589_nm_by_polarisation": {"across c": 2.82, "along c": 2.72}, "birefringence_at_long_wavelengths": 0.076, "birefringence_at_589_nm": 0.1, "abbe_number": null, "onset_of_direct_absorption_at_1_per_μm_eV": 1.64, "onset_above_band_gap_eV": 0.04, "onset_of_direct_absorption_at_10_per_μm_eV": 2.75, "direct_absorption_at_589_nm_per_μm": 5.0, "efficiency_of_an_ideal_solar_cell_0.5_μm_thick_by_direct_absorption_percent": 28.7}, "structure": {"cell": {"a": 6.027, "c": 11.69}, "sites": [["Mg", "4d", 0, 0.5, 0.25], ["Au", "2a", 0, 0, 0], ["In", "2b", 0, 0, 0.5], ["Se", "8i", 0.2478, 0.2478, 0.3719]], "relaxed_in": "r²SCAN+rVV10", "starting_structure": "a calculated one from the Alexandria database"}, "ground_state": {"method": "r²SCAN+rVV10", "program": "dft", "energy_above_hull_meV_per_atom": 84, "magnetic_order": "none"}, "notes_on_the_results": {"notes": ["Every transition is moved up by 0.52 eV, which makes the least direct gap 1.61 eV, as in HSE06. That is also its band gap.", "The transition across r²SCAN+rVV10's least direct gap, at Γ, is allowed: its Kane energy 2|p|²/m is 4.81 eV, as a mean over polarisations (7.2 across c and 0.00 along c). That is summed over the 2 transitions within about 0.03 eV of the lowest. Another strong transition lies only 0.10 eV higher, and isn't counted.", "Some polarisation reaches 1 per μm at 1.63 eV, and at 1.73 eV all of them do, a spread of 0.10 eV. By axis, it is first reached at 1.63 eV across c and 1.73 eV along c.", "Up to 9 eV, the mean ε₂, smoothed, has peaks of 6.1 at 3.3 eV and 9.3 at 6.8 eV.", "Light of 589 nm lies above the direct gap, so the index there is the real part of a complex one, which we haven't tested and which can change fast with the wavelength. The mean index rises by 0.0708 from 656 to 486 nm, for an Abbe number of 25.2, which doesn't count, since the crystal absorbs at or near those wavelengths.", "Sunlight (AM1.5G) offers 25.2 mA/cm² above the band gap of 1.61 eV, of which a film 500 nm thick on a mirror, with no reflection at its front, absorbs 23.8. With only the radiative loss of a perfect absorber with that gap, a film's efficiency would be 28.7%.", "Spin–orbit coupling, which is left out, narrows the least direct gap by 0.09 eV, and may move the onsets by as much.", "The remaining notes are on the crystal's structure and ground state.", "At its size, the gap in r²SCAN+rVV10 is typically 20 to 40% too narrow, by our tests, and can be under half the real one."]}, "run_times": {"this_property": ["HSE06 single point with band energies (8 atoms, 75 k-points, bands at 4 k-points): 41 s on 16 vCPUs (AMD EPYC).", "r²SCAN+rVV10 single point with independent-particle optics, 2 runs (8 atoms, 75 k-points): 26 s (1 k-point for the optics, 13 empty bands) and 1.8 min (39 empty bands) on 4 vCPUs (AMD EPYC).", "Together these used 20 vCPU-minutes."]}}